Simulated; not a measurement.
{"formula": "Ag2CdCl6", "space_group": "P2_1/c", "property": "electric field gradients and quadrupole couplings", "method": {"name": "r²SCAN+rVV10", "program": "dft", "known_error": "In our tests on 74 crystals, none a known magnet or with a U, 83 quadrupole couplings lay typically 10% from the measured ones, but small ones can be far off, and in four salts with nearly degenerate d orbitals Fe's Mössbauer splittings were mostly 1.6 to 3 times too large."}, "notes": ["The gradients are for atoms at rest. Vzz is the tensor's principal value of largest size. A coupling is the size of eQVzz/h, for the isotope's tabulated quadrupole moment Q (Stone, IAEA, INDC(NDS)-0833, 2021). A site's number counts its element's sites in the structure's order.", "The gradients are those of the magnetic state, whose order, uneven filling of the orbitals or slight distortion can give a site a gradient or an asymmetry that the structure's symmetry forbids. Where it makes a site's atoms differ, the largest is given. An NQR line leaves out the hyperfine field of that order, which would split it.", "The remaining notes are on the crystal's structure and ground state.", "r²SCAN+rVV10 can choose the wrong magnetic order, or give one to a crystal that really has none."], "caution": "Some of these results are doubtful; see the notes after them.", "values": {"sites": {"Ag": {"Vzz_1e21_V_per_m2": -7.88, "asymmetry": 0.08}, "Cd": {"Vzz_1e21_V_per_m2": 11.1, "asymmetry": 0.25}, "Cl1": {"Vzz_1e21_V_per_m2": -14.4, "asymmetry": 0.94, "Vzz_axis": "at 87° to its shortest bond (to Ag)", "isotope": "35Cl", "quadrupole_coupling_size_MHz": 28.4, "highest_NQR_line_MHz": 16.1}, "Cl2": {"Vzz_1e21_V_per_m2": 10.2, "asymmetry": 0.82, "Vzz_axis": "towards a neighbouring Ag", "isotope": "35Cl", "quadrupole_coupling_size_MHz": 20.2, "highest_NQR_line_MHz": 11.1}, "Cl3": {"Vzz_1e21_V_per_m2": 20.0, "asymmetry": 0.68, "Vzz_axis": "at 23° to its shortest bond (to Ag)", "isotope": "35Cl", "quadrupole_coupling_size_MHz": 39.5, "highest_NQR_line_MHz": 21.2}}}, "structure": {"cell": {"a": 6.473, "b": 5.858, "c": 12.566, "beta": 115.44}, "sites": [["Ag", "4e", 0.33, 0.0026, 0.8272], ["Cd", "2a", 0, 0, 0], ["Cl", "4e", 0.0351, 0.251, 0.3408], ["Cl", "4e", 0.3128, 0.7447, 0.4834], ["Cl", "4e", 0.3613, 0.2431, 0.1766]], "relaxed_in": "r²SCAN+rVV10", "starting_structure": "a calculated one from the Alexandria database"}, "ground_state": {"method": "r²SCAN+rVV10", "program": "dft", "energy_above_hull_meV_per_atom": 24, "magnetic_order": "antiferromagnetic"}, "notes_on_the_results": {"notes": ["By Löwdin's projections, Cl1's p orbital along the axis of Vzz holds 1.98 electrons, and the two across it 1.78 each on average; Cl2's p orbital along the axis of Vzz holds 1.73 electrons, and the two across it 1.90 each on average; Cl3's p orbital along the axis of Vzz holds 1.63 electrons, and the two across it 1.93 each on average. These counts move charge from anions to cations, so they compare only between sites with like neighbours, and to about 0.03 electron. In our tests such counts followed large changes of a gradient, but not always those of about 10%.", "Where the asymmetry is near 1, Vzz's sign and axis say little.", "The remaining notes are on the crystal's structure and ground state.", "In r²SCAN+rVV10, a gap as narrow as this crystal's is often half the real one, or less."]}, "run_times": {"this_property": ["r²SCAN+rVV10 single point with electric field gradients (36 atoms, 112 k-points, spin-polarised): 3.8 min on 16 vCPUs (Intel Xeon).", "r²SCAN+rVV10 single point (36 atoms, 112 k-points, spin-polarised): 8.0 min on 16 vCPUs (Intel Xeon).", "Together these used 3.2 vCPU-hours."]}}